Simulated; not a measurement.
{"formula": "La3CuGeSe7", "space_group": "P6_3", "property": "each d shell's own U and V, and the gap and moments with them", "method": {"name": "linear response for U and V in r²SCAN, starting from the crystal as relaxed in r²SCAN+rVV10", "program": "dft", "settings": {"element": "Cu"}, "run_in": "r²SCAN+U+V", "as_run": ["Linear response in the DFT code, in r²SCAN, gives this crystal no U. Cu has a full d shell, with every orbital at least 96% filled, and a full shell barely responds to a shift of its levels, so that a U from it would mean nothing."], "in_general": "U, the repulsion within a d shell, and V, that with the ligands' p shells, come from their occupations' response to shifted levels, self-consistently in r²SCAN, on the ground state's structure and magnetic order. A U belongs to its functional and orbitals, here the 2+ ions'. Gaps missed measured ones by 0.4 eV on average in chlorides, bromides and chalcogenides, and 1 in oxides. MnF₂'s is over 3 eV too narrow. The DFT code calculates the states, their responses and each U and V. Our own scripts take means, gaps and orbitals' shares from its outputs, and the middle of any V that it gives only as a range."}, "structure": {"cell": {"a": 10.718, "c": 6.154}, "sites": [["La", "6c", 0.1306, 0.3562, 0], ["Cu", "2a", 0, 0, 0.0274], ["Ge", "2b", "1/3", "2/3", 0.4147], ["Se", "2b", "1/3", "2/3", 0.7924], ["Se", "6c", 0.0926, 0.2524, 0.5165], ["Se", "6c", 0.1006, 0.5797, 0.2644]], "relaxed_in": "r²SCAN+rVV10", "starting_structure": "a measured one from the Crystallography Open Database"}, "values": {"mean_U_by_linear_response_in_r²SCAN_in_eV": null, "mean_V_to_the_ligands_by_linear_response_in_r²SCAN_in_eV": null, "band_gap_by_r²SCAN+U+V_in_eV": null, "band_gap_by_r²SCAN+U_with_its_own_U_and_no_V_in_eV": null, "largest_moment_of_an_atom_by_r²SCAN+U+V_in_μB": null}, "notes_on_the_results": {"notes": ["Linear response in the DFT code, in r²SCAN, gives this crystal no U. Cu has a full d shell, with every orbital at least 96% filled, and a full shell barely responds to a shift of its levels, so that a U from it would mean nothing."]}, "run_times": {"this_calculation": ["r²SCAN+U+V ground state (24 atoms, 2×2×2 k-mesh): 28 s on 60 vCPUs (AMD EPYC)."]}}